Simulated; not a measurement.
{"formula": "Cu4NiS4", "space_group": "I-42m", "property": "orbital make-up of the electronic states", "method": {"name": "r²SCAN, with Löwdin's projections of the states", "program": "our DFT code", "known_error": "In our tests on 61 crystals, our DFT code and VASP agreed within 0.05 eV on a centre and 1 point on a share nine times in ten, but another choice of orbitals often changes a share by 10 to 60% of itself, and typically moves a centre by 0.1 eV, or by 0.3 for an early metal's d and 0.7 for a metal's p."}, "notes": ["Our DFT code projects the states on free atoms' orbitals, made orthogonal by Löwdin's method, and our own script averages over energy, so counts and shares are approximate.", "A shell's centre is the mean energy of the middle 80% of its filled states, over all its element's atoms, and its marks are the means around their 10% and 90% points. Its count includes its share of the bonds, so a formally empty shell has one too.", "Energies are from the Fermi level, and states are counted down to −12 eV, or −17 for S 3p. A shell may have gaps between its marks, so its centre is a mean and needn't be a level. Weight in a distant band can pull a mark far out, and the centre too.", "Densities of states are of both spins, and are converged to about 5%, except beside narrow peaks and in dips. Those at the Fermi level are averaged over about 0.1 eV, so beside a steep edge they take in its tail.", "The rest of the states lies in shells that aren't named, such as most elements' outer s, or in no orbital, as between the atoms. Most metals' empty p shells aren't projected on, so their neighbours' counts and shares take in part of that weight.", "The remaining notes are on the crystal's structure and ground state.", "r²SCAN can give a metal moments that are too large, or that the real one lacks, and can choose the wrong order."], "structure": {"cell": {"a": 5.278, "c": 10.484}, "sites": [["Cu", "4c", 0, 0.5, 0], ["Cu", "4e", 0, 0, 0.2532], ["Ni", "2a", 0, 0, 0], ["S", "8i", 0.2471, 0.2471, 0.1253]], "relaxed_in": "r²SCAN", "starting_structure": "a calculated one from the Alexandria database"}, "values": {"filled_shells": {"Cu 3d": {"electrons_per_atom": 9.6, "centre_eV": -2.7, "lower_mark_eV": -4.7, "upper_mark_eV": -1.2}, "Ni 3d": {"electrons_per_atom": 8.7, "centre_eV": -2.24, "lower_mark_eV": -4.8, "upper_mark_eV": -0.5}, "S 3p": {"electrons_per_atom": 4.9, "centre_eV": -4.27, "lower_mark_eV": -6.3, "upper_mark_eV": -0.7}}, "states_at_the_fermi_level_per_eV_per_atom": 0.6, "mean_states_per_eV_per_atom_in_ranges_from_the_fermi_level": {"−1.5 to 0 eV": 0.9, "−0.3 to 0 eV": 0.62, "0 to 0.3 eV": 0.62, "0 to 1.5 eV": 0.3}, "shares_at_the_fermi_level_percent": {"S 3p": 42, "Cu 3d": 27, "Ni 3d": 25, "the rest": 5}, "states_at_the_fermi_level_per_eV_per_atom_of_its_element": {"Cu 3d": 0.37, "Ni 3d": 1.37, "S 3p": 0.57}}, "ground_state": {"method": "r²SCAN", "program": "our DFT code", "energy_above_hull_meV_per_atom": 35, "magnetic_order": "antiferromagnetic"}, "notes_on_the_results": {"notes": ["Within 1.5 eV of the Fermi level the density of states, per eV and atom and averaged over about 0.1 eV, is highest (1.10) at −1.15 eV. Within 1.5 eV of the Fermi level it is lowest (0.000) at the upper end of that range."]}, "run_times": {"this_property": ["Our DFT code, r²SCAN single point with density of states (18 atoms, 196 k-points, 1,183-point k-mesh for the density of states, spin-polarised): 76 s on 16 vCPUs (AMD EPYC)."]}}